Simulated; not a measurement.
{"formula": "C8H16CdCl4N6O2", "space_group": "P-1", "property": "orbital make-up of the electronic states", "method": {"name": "r²SCAN+rVV10, with Löwdin's projections of the states", "program": "our DFT code", "known_error": "In our tests on 61 crystals, our DFT code and VASP agreed within 0.05 eV on a centre and 1 point on a share nine times in ten, but another choice of orbitals often changes a share by 10 to 60% of itself, and typically moves a centre by 0.1 eV, or by 0.3 for an early metal's d and 0.7 for a metal's p."}, "notes": ["Our DFT code projects the states on free atoms' orbitals, made orthogonal by Löwdin's method, and our own script averages over energy, so counts and shares are approximate.", "A shell's centre is the mean energy of the middle 80% of its filled states, over all its element's atoms, and its marks are the means around their 10% and 90% points. Its count includes its share of the bonds, so a formally empty shell has one too.", "What a shell has below the lowest energy that is counted, as in the 2s bands of N, O and F, is left out, so its count can be short.", "In our tests against measurement (in arXiv:1505.05245 and arXiv:2007.11150), r²SCAN put the d states of Zn and Cd 1.6 to 3.2 eV too high.", "Energies are from the valence-band top, and states are counted down to −12 eV, or −17 for Cd 4d. A shell may have gaps between its marks, so its centre is a mean and needn't be a level. Weight in a distant band can pull a mark far out, and the centre too.", "The shares of the highest filled and the lowest empty state are means over any states that are degenerate with them. Those within 0.3 eV can differ, since a flatter band nearby can outweigh that state.", "The rest of the states lies in shells that aren't named, such as most elements' outer s, or in no orbital, as between the atoms. Most metals' empty p shells aren't projected on, so their neighbours' counts and shares take in part of that weight.", "The remaining notes are on the crystal's structure and ground state.", "In a crystal of molecules, the gap in r²SCAN+rVV10 was typically 35 to 45% narrower than by G₀W₀ in our tests."], "structure": {"cell": {"a": 7.528, "b": 7.611, "c": 14.699, "alpha": 78.62, "beta": 85.86, "gamma": 81.6}, "sites": [["Cd", "2i", 0.0599, 0.2294, 0.2872], ["C", "2i", 0.1598, 0.7061, 0.5027], ["C", "2i", 0.1858, 0.6652, 0.4065], ["C", "2i", 0.222, 0.7264, 0.0003], ["C", "2i", 0.3279, 0.0074, 0.9102], ["C", "2i", 0.3579, 0.5131, 0.9211], ["C", "2i", 0.397, 0.6961, 0.8696], ["C", "2i", 0.451, 0.7154, 0.4552], ["C", "2i", 0.4554, 0.6632, 0.2935], ["O", "2i", 0.0201, 0.7154, 0.5495], ["O", "2i", 0.418, 0.3657, 0.9052], ["N", "2i", 0.131, 0.791, 0.0689], ["N", "2i", 0.2411, 0.5471, 0.9948], ["N", "2i", 0.3082, 0.8171, 0.9287], ["N", "2i", 0.3264, 0.7309, 0.5273], ["N", "2i", 0.3789, 0.2661, 0.5399], ["N", "2i", 0.3763, 0.6703, 0.3858], ["H", "2i", 0.0729, 0.7063, 0.1217], ["H", "2i", 0.1029, 0.7678, 0.3584], ["H", "2i", 0.133, 0.9207, 0.0771], ["H", "2i", 0.1472, 0.533, 0.4045], ["H", "2i", 0.1938, 0.4458, 0.0433], ["H", "2i", 0.2678, 0.0736, 0.8446], ["H", "2i", 0.2638, 0.0727, 0.9657], ["H", "2i", 0.3021, 0.2375, 0.5992], ["H", "2i", 0.3413, 0.7282, 0.8005], ["H", "2i", 0.3462, 0.7842, 0.5838], ["H", "2i", 0.344, 0.219, 0.4838], ["H", "2i", 0.3986, 0.3644, 0.7056], ["H", "2i", 0.4062, 0.5542, 0.2687], ["H", "2i", 0.416, 0.7912, 0.2464], ["H", "2i", 0.4706, 0.0212, 0.9055], ["H", "2i", 0.4587, 0.2952, 0.1388], ["Cl", "2i", 0.063, 0.4476, 0.758], ["Cl", "2i", 0.1504, 0.181, 0.1208], ["Cl", "2i", 0.1644, 0.9842, 0.6775], ["Cl", "2i", 0.3634, 0.137, 0.3498]], "relaxed_in": "r²SCAN+rVV10", "starting_structure": "a measured one from the Crystallography Open Database"}, "values": {"filled_shells": {"Cd 4d": {"electrons_per_atom": 10.0, "centre_eV": -6.43, "lower_mark_eV": -6.7, "upper_mark_eV": -5.6}, "C 2p": {"electrons_per_atom": 2.4, "centre_eV": -5.6, "lower_mark_eV": -9.2, "upper_mark_eV": -3.2}, "O 2p": {"electrons_per_atom": 4.6, "centre_eV": -3.31, "lower_mark_eV": -6.7, "upper_mark_eV": -0.6}, "N 2p": {"electrons_per_atom": 3.6, "centre_eV": -5.49, "lower_mark_eV": -10.0, "upper_mark_eV": -0.7}, "H 1s": {"electrons_per_atom": 0.6, "centre_eV": -5.88, "lower_mark_eV": -9.6, "upper_mark_eV": -2.7}, "Cl 3p": {"electrons_per_atom": 5.7, "centre_eV": -1.02, "lower_mark_eV": -2.4, "upper_mark_eV": -0.4}}, "shares_within_0.3_eV_of_the_valence_band_top_percent": {"N 2p": 51, "Cl 3p": 23, "H 1s": 9, "C 2p": 8, "O 2p": 6, "the rest": 1}, "shares_within_0.3_eV_of_the_conduction_band_bottom_percent": {"C 2p": 52, "O 2p": 17, "N 2p": 15, "H 1s": 11, "Cl 3p": 1, "the rest": 5}, "shares_of_the_highest_filled_state_percent": {"N 2p": 52, "Cl 3p": 26, "H 1s": 10, "C 2p": 8, "O 2p": 3, "the rest": 1}, "shares_of_the_lowest_empty_state_percent": {"C 2p": 52, "O 2p": 17, "N 2p": 15, "H 1s": 11, "the rest": 4}}, "ground_state": {"method": "r²SCAN+rVV10", "program": "our DFT code", "energy_above_hull_meV_per_atom": 142, "magnetic_order": "none"}, "run_times": {"this_property": ["Our DFT code, r²SCAN+rVV10 single point with density of states (74 atoms, 48 k-points, 256-point k-mesh for the density of states): 6.0 min on 16 vCPUs (Intel Xeon)."]}}